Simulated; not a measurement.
{"formula": "LaSb2", "space_group": "Cmce", "property": "vacancy", "of": {"defect": "La vacancy", "charge": 0}, "method": {"name": "r²SCAN+rVV10 supercell, relaxed in a fixed cell", "program": "dft", "known_error": "In 25 pure metals the vacancy's energy was 0.3 eV from the measured one on average and up to 1.1 eV off; no alloy or metallic compound was checked, and of magnetic compounds only two oxides, whose O vacancies were 0.3 and 0.9 eV too high."}, "notes": ["The values leave out spin–orbit coupling."], "values": {"formation_energy_with_its_atom_put_in_its_element_eV": null, "element_as": null, "change_of_net_moment_muB": null}, "structure": {"cell": {"a": 6.328, "b": 6.208, "c": 18.738}, "sites": [["La", "8f", 0, 0.1346, 0.1099], ["Sb", "8e", 0.25, 0.3696, 0.25], ["Sb", "8f", 0, 0.1295, 0.4383]], "relaxed_in": "r²SCAN+rVV10", "starting_structure": "a calculated one from the Materials Project"}, "ground_state": {"method": "r²SCAN+rVV10", "program": "dft", "energy_above_hull_meV_per_atom": 0, "magnetic_order": "none"}, "notes_on_the_results": {"notes": ["Its energy isn't settled. Of the 43 atoms over 5.4 Å away, it moves 5 by more than the 0.5 Å that is allowed. The largest such move is Sb's 0.64 Å, so the supercell may be too small for it, or the crystal unstable. In a supercell of 60 atoms that repeats every 9.8 Å, the calculation gave 5.28 eV for the vacancy, against double hcp La (space group P6_3/mmc). The vacancy is set against the supercell relaxed without it, which lies 0.02 eV under the undistorted crystal. A lone vacancy's energy in this crystal may be very different, so nothing here counts as a value. A learned potential (PET-OMat) gave DFT its first guess."]}, "run_times": {"this_property": ["The learned potential PET-OMat, relaxations of a supercell with a vacancy (59 atoms, 1 defect position): 55 s on 16 vCPUs (AMD EPYC).", "r²SCAN+rVV10 relaxation in a fixed cell, 4 runs (12 k-points): from 1.9 min (60 atoms, 7 steps) to 4.8 min (59 atoms, 15 steps) on 16 vCPUs (AMD EPYC), summing to 14 min.", "r²SCAN+rVV10 single point, 4 runs: from 60 s (12 atoms, 450 k-points) to 5.8 min (59 atoms, 90 k-points) on 16 vCPUs (AMD EPYC), summing to 13 min.", "r²SCAN+rVV10 single point (12 atoms, 60 k-points): 23 s on 4 vCPUs (AMD EPYC).", "Together these used 7.4 vCPU-hours.", "Its runs, timed or not, include those on the perfect crystal, but not any shared ones behind its element's energy."]}}